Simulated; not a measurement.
{"formula": "LaY3O6", "space_group": "C2", "property": "point defect", "of": {"defect": "Mg on La's site", "site": ["La", "2a", 0, 0, 0]}, "method": {"name": "r²SCAN supercell at one k-point, searched from several starting structures in PBEsol, corrected for its size, and set against HSE06's band edges", "program": "VASP 6.6.1, with our DFT code for the band edges and the permittivity, and pydefect 0.10.1 for the correction", "known_error": "Twenty-four acceptors' levels were 0.26 eV from measured ones on average, and mostly too deep, and localised holes were up to 0.8 eV too deep; formation energies were 0.5 eV off for Schottky and Frenkel pairs, nearly all in halides, and a like calculation of neutral oxygen vacancies was 0.8 eV off."}, "notes": ["The remaining notes are on the crystal's structure and ground state.", "The gap in r²SCAN is typically 20 to 30% too narrow, by our tests."], "caution": "Some of these results are doubtful; see the notes after them.", "structure": {"cell": {"a": 15.293, "b": 10.789, "c": 10.785, "beta": 134.85}, "sites": [["La", "2a", 0, 0, 0], ["La", "2a", 0, 0.4939, 0], ["La", "4c", 0.03, 0.7764, 0.2831], ["Y", "2b", 0, 0.0609, 0.5], ["Y", "2b", 0, 0.5543, 0.5], ["Y", "4c", 0.0344, 0.2758, 0.7812], ["Y", "4c", 0.2415, 0.2789, 0.7386], ["Y", "4c", 0.2485, 0.5261, 0.9667], ["Y", "4c", 0.2487, 0.0262, 0.5339], ["Y", "4c", 0.2497, 0.2742, 0.249], ["O", "4c", 0.1056, 0.4049, 0.7045], ["O", "4c", 0.114, 0.1517, 0.0087], ["O", "4c", 0.1152, 0.1755, 0.4747], ["O", "4c", 0.1156, 0.9096, 0.5266], ["O", "4c", 0.1232, 0.3699, 0.2684], ["O", "4c", 0.1227, 0.6482, 0.2189], ["O", "4c", 0.123, 0.6698, 0.7568], ["O", "4c", 0.1317, 0.8761, 0.993], ["O", "4c", 0.1519, 0.1361, 0.7811], ["O", "4c", 0.1534, 0.6302, 0.5256], ["O", "4c", 0.1565, 0.4112, 0.0219], ["O", "4c", 0.1591, 0.9171, 0.2917]], "relaxed_in": "r²SCAN", "starting_structure": "a guess, made by putting other elements into another crystal's structure, and relaxing or resizing it with learned potentials"}, "values": {"host_band_gap_eV": 5.19, "stable_charges": [1, 0, -1], "transition_levels": [{"charges": "+1/0", "above_valence_band_eV": null, "below_conduction_band_eV": null}, {"charges": "0/-1", "above_valence_band_eV": 1.14, "below_conduction_band_eV": 4.05, "kind": "hole localised at the defect"}], "formation_energy_with_fermi_level_at_valence_band_top_eV": {"+1": 1.62, "0": 2.35, "-1": 3.49}, "formation_energy_with_fermi_level_in_mid_gap_eV": 0.9, "growth_for_these_energies": {"favours_the_defect": "most", "chemical_potentials_from_elements_at_0_K_eV": {"Mg": -4.85, "La": -7.56}, "in_equilibrium_with": ["the phases into which the crystal would decompose, in its place", "O₂ gas at 1000 K and 1 bar", "solid La₂O₃ from the Materials Project", "solid MgO from the Materials Project"]}, "unpaired_electrons": {"+1": 0, "0": 1, "-1": 0}, "capture_of_a_carrier": {"charge_before": 0, "captures": "electron", "zero_phonon_line_eV": 4.05, "relaxation_energy_eV": 1.05, "mean_phonon_energy_meV": 49, "huang_rhys_factor": 21.3, "classical_barrier_to_nonradiative_capture_eV": 2.14, "emission_peak_if_radiative_eV": 3.0, "emission_width_at_300_K_eV": 0.62}}, "ground_state": {"method": "r²SCAN", "program": "our DFT code", "energy_above_hull_meV_per_atom": 22, "magnetic_order": "none"}, "notes_on_the_results": {"notes": ["Charges from +3 to −1 were calculated, in a supercell of 80 atoms whose images lie 10.8 Å apart. There, at one mean-value k-point, away from Γ, VASP relaxed 16 defect structures with PBEsol, and then, with r²SCAN, the best at each charge that the defect held. A relaxation stops, often at its first step in the second functional, once it is predicted to gain under 4 meV more in the first or 8 meV in the second, and that gain is counted. One that runs out of steps may have up to 50 meV left. The size correction (after Kumagai and Oba) uses a static permittivity of 14.0 to 14.2 by axis. Of three sites it is on the one that is lowest at a charge of −1, by 0.04 and 0.04 eV in PBEsol. Its other charges were started only there, and on another site its levels may differ.", "Aligned by the mean electrostatic potential, HSE06's valence-band top lies 0.72 eV below r²SCAN's, and its conduction-band bottom 0.29 eV above r²SCAN's, whose gap is 4.18 eV with the supercell's settings. Unless it is said below, a deep level stays put while those edges move, so its depth changes by that edge's shift.", "The level (+1/0) isn't settled, since if the localised hole comes out too deep, it comes out too near the valence band. The crossing (+1/−1) doesn't depend on that, and lies 0.93 eV above the valence-band top. At the level (0/−1) the hole is localised on a single O (one with 1 La, 1 Mg and 2 Y neighbours). Its energy is taken from the orbital that it empties, in the distorted cell with that orbital filled, since r²SCAN would spread it out, and moves with the valence-band top from r²SCAN to HSE06.", "At a charge of −1, it has 6 O at 2.15 to 2.38 Å, where La had 6 O at 2.34 to 2.46 Å. At a charge of +1, it has 6 O at 2.02 to 2.49 Å, where La had 6 O at 2.34 to 2.46 Å, and lies 0.4 Å off the site, and 2 O atoms have moved 0.7 to 0.9 Å off their sites, and two O have formed a bond of 1.55 Å. At a charge of 0 the defect has the localised hole. 72% of its orbital is on one O, with 7% on one La and 6% on another O nearby. The first O's 2 bonds to Y, of 2.23 to 2.31 Å, lengthen by between 0.13 and 0.24 Å, its bond to Mg, of 2.30 Å, lengthens by 0.04 Å, and its bond to La, of 2.41 Å, lengthens by 0.13 Å.", "These energies put the crystal 22 meV per atom above its competing phases of other formulas, which is within the functional's error, so it is taken as level with them, which narrows the chemical potentials' range or fixes them.", "At a charge of 0 the defect can capture an electron from the conduction-band bottom, which frees 4.05 eV. The atoms then move, by 2.4 amu^½ Å in mass-weighted distance, and give 1.05 eV to phonons, so the emission peaks at 3.00 eV. Of that relaxation, 0.33 eV is the correction for the cell's size, mostly for the ions' polarisation beyond it. The motion and its forces are only those within the cell. By the forces that set off that motion, the phonons' mean energy is 49 meV, and so the Huang–Rhys factor is 21. That makes the band 0.54 eV wide at half its height in the cold, and 0.62 eV at 300 K. The two states' parabolas cross 2.1 eV up, which is the classical barrier to capture without light. Any error in HSE06's gap passes into these energies. Stiff modes rule the phonons' mean energy, so the Huang–Rhys factor is a lower bound. The electron is taken from its band's edge, though by this method it first traps itself in this crystal, by 0.42 eV, which would lower the zero-phonon line by as much. In our tests in GaN, this method's emission peaks were 0.15 to 0.9 eV too low.", "Much of the conduction-band bottom lies on La, whose 4f levels r²SCAN misplaces, so the defect's levels are less sure than usual.", "By this method a hole also traps itself in the perfect crystal, by 0.58 eV, so no more than the rest of its depth binds it to the defect.", "These numbers aren't settled, and are only for information. Counted from the valence-band top, the runs put the level (+1/0) at 0.73 eV.", "O₂ is taken as no richer than at 1000 K and 1 bar, and all else is at 0 K. With the Fermi level less than 1.70 eV below the conduction-band bottom its energy is below zero, so it would form until it had pushed the Fermi level back.", "The charge 0 is stable by only 0.21 eV, which is within this method's error, so it may not be stable at all. This Mg has no valence electron left to give once the defect's charge is −1, so at +1 the further holes are on the host's atoms. Only the nearest neighbours are listed, so longer bonds may be left out. HSE06 often makes so wide a gap too narrow, by a few tenths of an eV or, in the widest, by over 2 eV, so levels may lie further from one edge or both than is given, and one just inside the true gap may be missed. The edges' error also passes into the formation energies of charged states, and of those with a shallow or localised carrier."]}, "run_times": {"this_property": ["Our DFT code, r²SCAN single point (40 atoms, 24 k-points): 25 s on 16 vCPUs (Intel Xeon).", "Our DFT code, HSE06 single point with band energies (40 atoms, 2×2×2 k-mesh, bands at 1 k-point): 6.3 min on 16 vCPUs (Intel Xeon).", "Our DFT code, r²SCAN single point with band energies (40 atoms, 3×3×3 k-mesh, bands at 4 k-points): 33 s on 16 vCPUs (Intel Xeon).", "Our DFT code, r²SCAN DFPT Γ-point phonons, permittivity and Born charges with their ground state (40 atoms, 24 k-points, further k-points of its own for the field's response): 4.6 min on 16 vCPUs (AMD EPYC).", "pydefect, finite-size charge corrections, 24 runs: 2 to 5 s each on 4 vCPUs, summing to 66 s.", "Its runs, timed or not, include those on the perfect crystal, and any on an element, but not those behind its hull of competing phases."]}}